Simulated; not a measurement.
{"formula": "C5H3Cl2HgI2N", "space_group": "C2/c", "property": "orbital make-up of the electronic states", "method": {"name": "r²SCAN+rVV10, with Löwdin's projections of the states", "program": "our DFT code", "known_error": "In our tests on 61 crystals, our DFT code and VASP agreed within 0.05 eV on a centre and 1 point on a share nine times in ten, but another choice of orbitals often changes a share by 10 to 60% of itself, and typically moves a centre by 0.1 eV, or by 0.3 for an early metal's d and 0.7 for a metal's p."}, "notes": ["Our DFT code projects the states on free atoms' orbitals, made orthogonal by Löwdin's method, and our own script averages over energy, so counts and shares are approximate.", "A shell's centre is the mean energy of the middle 80% of its filled states, over all its element's atoms, and its marks are the means around their 10% and 90% points. Its count includes its share of the bonds, so a formally empty shell has one too.", "Energies are from the valence-band top, and states are counted down to −12 eV, or −17 for Hg 5d. A shell may have gaps between its marks, so its centre is a mean and needn't be a level. Weight in a distant band can pull a mark far out, and the centre too.", "The shares of the highest filled and the lowest empty state are means over any states that are degenerate with them. Those within 0.3 eV can differ, since a flatter band nearby can outweigh that state.", "These states are calculated without spin–orbit coupling, which would split Hg 5d and I 5p.", "The remaining notes are on the crystal's structure and ground state.", "The gap in r²SCAN+rVV10 is typically 20 to 30% too narrow, by our tests."], "caution": "Some of these results are doubtful; see the notes after them.", "values": {"filled_shells": {"Hg 5d": {"electrons_per_atom": 9.9, "centre_eV": -6.04, "lower_mark_eV": -6.5, "upper_mark_eV": -5.0}, "C 2p": {"electrons_per_atom": 2.7, "centre_eV": -5.84, "lower_mark_eV": -10.4, "upper_mark_eV": -1.5}, "N 2p": {"electrons_per_atom": 3.5, "centre_eV": -4.65, "lower_mark_eV": -9.5, "upper_mark_eV": -1.5}, "H 1s": {"electrons_per_atom": 0.7, "centre_eV": -6.6, "lower_mark_eV": -10.3, "upper_mark_eV": -4.1}, "I 5p": {"electrons_per_atom": 5.4, "centre_eV": -1.25, "lower_mark_eV": -3.5, "upper_mark_eV": -0.4}, "Cl 3p": {"electrons_per_atom": 5.0, "centre_eV": -3.54, "lower_mark_eV": -6.8, "upper_mark_eV": -1.5}}, "shares_within_0.3_eV_of_the_valence_band_top_percent": {"I 5p": 93, "Hg 5d": 3, "C 2p": 1, "N 2p": 1, "Cl 3p": 1, "the rest": 2}, "shares_within_0.3_eV_of_the_conduction_band_bottom_percent": {"I 5p": 39, "C 2p": 4, "N 2p": 3, "Hg 5d": 1, "Cl 3p": 1, "H 1s": 1, "the rest": 52}, "shares_of_the_highest_filled_state_percent": {"I 5p": 95, "Hg 5d": 3, "the rest": 1}, "shares_of_the_lowest_empty_state_percent": {"I 5p": 40, "C 2p": 3, "N 2p": 2, "Hg 5d": 2, "H 1s": 1, "Cl 3p": 1, "the rest": 52}}, "structure": {"cell": {"a": 29.862, "b": 4.262, "c": 18.476, "beta": 114.86}, "sites": [["Hg", "8f", 0.1057, 0.1071, 0.4778], ["C", "8f", 0.0954, 0.0607, 0.1503], ["C", "8f", 0.1067, 0.0766, 0.2313], ["C", "8f", 0.1486, 0.0706, 0.7863], ["C", "8f", 0.1638, 0.2489, 0.675], ["C", "8f", 0.1774, 0.2351, 0.7567], ["N", "8f", 0.1237, 0.1006, 0.6239], ["H", "8f", 0.0632, 0.1785, 0.1062], ["H", "8f", 0.1586, 0.0577, 0.8497], ["H", "8f", 0.1855, 0.3796, 0.6505], ["I", "8f", 0.0307, 0.2993, 0.9234], ["I", "8f", 0.1837, 0.4413, 0.4898], ["Cl", "8f", 0.0682, 0.2781, 0.263], ["Cl", "8f", 0.2304, 0.4222, 0.8209]], "relaxed_in": "r²SCAN+rVV10", "starting_structure": "a measured one from the Crystallography Open Database"}, "ground_state": {"method": "r²SCAN+rVV10", "program": "our DFT code", "energy_above_hull_meV_per_atom": 257, "magnetic_order": "none"}, "notes_on_the_results": {"notes": ["What a shell has below the lowest energy that is counted, as in the 2s bands of N, O and F, is left out, so its count can be short. That limit may run through a band here, so the marks and centres of C 2p and H 1s may depend on it.", "The rest of the states lies in shells that aren't named, such as most elements' outer s, or in no orbital, as between the atoms. At the conduction-band bottom it is so large that the named shells are a poor description. Most metals' empty p shells aren't projected on, so their neighbours' counts and shares take in part of that weight."]}, "run_times": {"this_property": ["Our DFT code, r²SCAN+rVV10 single point with density of states (56 atoms, 6×6×6 k-mesh, 14×14×14 k-mesh for the density of states): 36 min on 16 vCPUs (AMD EPYC)."]}}